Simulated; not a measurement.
{"formula": "NiRhBO5", "space_group": "P-1", "property": "band gap", "method": {"name": "HSE06, without phonons or spin–orbit coupling", "program": "dft", "known_error": "In our tests HSE06 and r²SCAN disagreed on which magnets are half-metals, as on Co₂MnSi and Co₂FeSi, and we have no test of one spin's gap against measurement."}, "notes": ["HSE06 exaggerates a metal's splitting of the spins, and can make a half-metal of one that really has no such gap, or no moments.", "The calculation keeps the crystal's symmetry, so it could miss a gap that needs orbitals or charges to order, or atoms to pair.", "Spin–orbit coupling, which is left out, can open a gap in a partly filled 4d or 5d shell.", "An atomic sphere holds only a third to three quarters of a 4d or 5d ion's spin.", "The remaining notes are on the crystal's structure and ground state.", "r²SCAN+U can choose the wrong magnetic order, or give one to a crystal that really has none.", "With a U, an order of the d orbitals can distort a crystal far more than it really does."], "caution": "Some of these results are doubtful; see the notes after them.", "structure": {"cell": {"a": 4.935, "b": 5.168, "c": 6.849, "alpha": 106.57, "beta": 101.43, "gamma": 108.44}, "sites": [["Ni", "2i", 0.3502, 0.7093, 0.2974], ["Rh", "1a", 0, 0, 0], ["Rh", "1b", 0, 0, 0.5], ["B", "2i", 0.3024, 0.6819, 0.7427], ["O", "2i", 0.0289, 0.6486, 0.8072], ["O", "2i", 0.0819, 0.8953, 0.2369], ["O", "2i", 0.3125, 0.4029, 0.6191], ["O", "2i", 0.3279, 0.8704, 0.6089], ["O", "2i", 0.4385, 0.201, 0.0607]], "relaxed_in": "r²SCAN+U (U = 2.4 eV on Ni)", "starting_structure": "a calculated one from the Alexandria database"}, "values": {"band_gap_eV": 0.0, "gap_of_one_spin_eV": 1.47, "sizes_of_the_largest_moments_within_atomic_spheres_μB": {"Ni": 1.62, "Rh": 0.78, "O": 0.32}}, "ground_state": {"method": "r²SCAN+U", "program": "dft", "energy_above_hull_meV_per_atom": 146, "band_gap_eV": 0.0, "magnetic_order": "ferrimagnetic"}, "notes_on_the_results": {"notes": ["The bands touch, cross or nearly do, so any gap is under 0.05 eV.", "The band edges aren't followed once the gap has closed, so how far the bands overlap or have crossed is unknown.", "It is a half-metal in HSE06: the minority spin has a gap of 1.47 eV, with the Fermi level about 0.5 eV above the gap's lower edge.", "HSE06's state is the lower of two that were found with the d or f orbitals filled differently, by 3 meV per atom.", "In r²SCAN+U it isn't a half-metal.", "The remaining notes are on the crystal's structure and ground state.", "The crystal's relaxation moved far from the starting structure.", "The crystal's relaxation began in space group C2/c with 16 atoms in the primitive cell, and didn't keep that symmetry.", "The crystal comes out as a metal with its U, which suits insulators: a U favours moments, and an order of charges or orbitals that would open a gap can be missed.", "The ground state leaves out spin–orbit coupling, which is strong on Rh, and can change or remove the moments, and with them the order and any gap."]}, "run_times": {"this_property": ["HSE06 single point with band energies, 2 runs (16 atoms, 120 k-points, bands at 12 k-points, spin-polarised): 2.2 min each on 16 vCPUs (AMD EPYC).", "PBEsol+U single point, 7 runs (16 atoms, 18 k-points, spin-polarised): 8 to 11 s each on 4 vCPUs (AMD EPYC), summing to 64 s.", "PBEsol+U search for the lowest filling of the orbitals (16 atoms, 18 k-points, spin-polarised, light settings): 31 s on 4 vCPUs (AMD EPYC).", "Together these used 77 vCPU-minutes."]}}